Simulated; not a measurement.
{"formula": "Na4Mg3H10", "space_group": "I4/mmm", "property": "relaxed structure and formation energy", "method": {"name": "r²SCAN", "program": "dft", "known_error": "On compounds other than oxides and halides in our tests, it missed measured formation enthalpies by 0.06 eV per atom and volumes by 1.6% on average. Its competing phases and elements may have used any of our builds. Put on one zero, their energies agreed within 0.13 meV per atom in nine of ten, but about one magnetic run in fifty ended in another state."}, "notes": ["The hull is built from a list of measured and predicted phases of these elements, in the same method. Most of those were relaxed by a learned potential and then loosely by DFT, which in a few left the potential's cell as it was.", "The formation energy leaves out zero-point energy, which matters with so much hydrogen.", "A label such as Na1 counts that element's sites, in the structure's order.", "The formation energy is relative to bcc Na, hcp Mg and H₂ molecules.", "Our list of phases has no other structure of this formula, so none was compared.", "The gap in r²SCAN is typically 20 to 30% too narrow, by our tests."], "caution": "Some of these results are doubtful; see the notes after them.", "values": {"formation_energy_eV_per_atom": -0.281, "energy_above_hull_meV_per_atom": 17, "cohesive_energy_eV_per_atom": 2.21, "band_gap_eV": 3.63, "gap_is_direct": false, "least_direct_gap_eV": 3.84, "density_g_per_cm3": 1.47, "volume_Å3_per_atom": 11.65, "magnetic_order": "none", "dimensions_of_bonding": 3, "is_polar": false, "nearest_neighbours_Å": {"Mg–H": 1.9, "Na–H": 2.24}, "neighbours": {"Na1": "9 H (1 at 2.24, 4 at 2.60 and 4 at 2.70 Å)", "Na2": "12 H (8 at 2.69 and 4 at 2.71 Å) [NaH₁₂ cuboctahedron]", "Mg1 and Mg2": "6 H at 1.90 to 1.95 Å [MgH₆ octahedron]", "H1, H2 and H4": "2 Mg at 1.90 to 1.93 Å (178 to 180° apart) and 4 Na at 2.60 to 2.71 Å", "H3": "1 Mg at 1.95 Å and 5 Na (1 at 2.24 and 4 at 2.70 Å)"}, "shortest_distances_of_other_pairs_Å": {"Na–Mg": 3.2, "Na–Na": 3.65, "Mg–Mg": 3.81}, "lowest_mixture_of_other_formulas": [{"formula": "NaMgH3", "space_group": "Pnma", "share_of_atoms": 0.882, "formation_energy_eV_per_atom": -0.299, "structure_is_from": "the Materials Project"}, {"formula": "NaH", "space_group": "Fm-3m", "share_of_atoms": 0.118, "formation_energy_eV_per_atom": -0.288, "structure_is_from": "the Materials Project"}], "energy_above_that_mixture_meV_per_atom": 17}, "structure": {"cell": {"a": 3.81, "c": 27.282}, "sites": [["Na", "4e", 0, 0, 0.2951], ["Na", "4e", 0, 0, 0.4303], ["Mg", "2a", 0, 0, 0], ["Mg", "4e", 0, 0, 0.1413], ["H", "4c", 0, 0.5, 0], ["H", "4e", 0, 0, 0.0704], ["H", "4e", 0, 0, 0.2129], ["H", "8g", 0, 0.5, 0.1402]], "relaxed_in": "r²SCAN", "before_relaxation": {"source": "a calculated one from the Alexandria database", "space_group": "I4/mmm", "cell": {"a": 3.814, "c": 27.251}, "sites": [["Na", "4e", 0, 0, 0.2947], ["Na", "4e", 0, 0, 0.43], ["Mg", "2a", 0, 0, 0], ["Mg", "4e", 0, 0, 0.1417], ["H", "4c", 0, 0.5, 0], ["H", "4e", 0, 0, 0.0706], ["H", "4e", 0, 0, 0.2134], ["H", "8g", 0, 0.5, 0.1405]]}}, "notes_on_the_results": {"notes": ["A learned potential took the relaxation's first steps, and DFT finished it. Its relaxation looked for no distortion of lower symmetry, except any that an order of spins or orbitals brings. A separate calculation of its harmonic phonons, in the same method, gave an imaginary mode. That may mean that the crystal would distort at 0 K. These values are for the structure as given.", "Through its 9 H, Na1 shares faces with 5 Na and 4 Mg, edges with 4 Na, and corners with 8 Na and 1 Mg. Through its 12 H, Na2 shares faces with 6 Na and 8 Mg, and corners with 12 Na. Through its 6 H, Mg1 shares faces with 8 Na, and corners with 6 Mg (Mg–H–Mg 180°). Through its 6 H, Mg2 shares faces with 8 Na, and corners with 1 Na and 5 Mg (Mg–H–Mg 178 to 180°).", "The relaxed crystal is itself among the listed phases, one from Alexandria.", "No moments survive from a start with parallel spins.", "The band gap is indirect, from Γ to the zone-boundary point k = (0.5, 0.5, 0). The least direct gap lies at a point near k = (0.49, 0, 0.01). Here k is in the reciprocal axes of the conventional cell."]}, "run_times": {"relaxation_and_ground_state": ["The learned potential PET-MAD, first guess at the structure, which DFT may not use (17 atoms): 17 s on 4 vCPUs (AMD EPYC).", "r²SCAN single point, 2 runs (17 atoms): 7 s (49 k-points, spin-polarised) and 7 s (200 k-points) on 4 vCPUs (AMD EPYC).", "r²SCAN relaxation (17 atoms, 49 k-points, 4 steps): 11 s on 4 vCPUs (AMD EPYC).", "r²SCAN single point with band energies, 3 runs (17 atoms, 49 k-points): from 5 s (bands at 20 k-points) to 6 s (bands at 26 k-points) on 4 vCPUs (AMD EPYC), summing to 17 s.", "Together these used 3.9 vCPU-minutes."]}}